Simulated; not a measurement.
{"formula": "CrH2F2", "space_group": "C2/m", "property": "effective masses", "method": {"name": "r²SCAN+U+rVV10 without spin–orbit coupling or phonons, as the bare bands' conductivity masses, averaged over each edge's carriers at 300 K", "program": "The DFT code and BoltzTraP2 26.3.1"}, "notes": ["A carrier's mass is the harmonic mean over directions.", "The distance to the next band is the least at one k-point, among the states within 0.1 eV of the edge.", "The moments are held in their order, which a real crystal may have lost at 300 K. Another order, even of nearly the same energy, can halve or double a heavy mass.", "Values are capped at 50 mₑ. A heavier mass is only rough, and the interpolation's noise can make it far too light.", "The magnetic cell is 4 times as large as the crystal's primitive cell. That folds the bands, so the next band can be the same one, brought from another wavevector.", "These masses can depend strongly on the U, and with the same U two codes differed by a quarter in one of our tests. Real carriers in such a crystal may hop as small polarons, which are left out.", "The remaining notes are on the crystal's structure and ground state.", "In our tests on five chlorides and bromides, the gap in r²SCAN with a U was up to 1.5 eV too narrow. We have tested no fluoride, whose gap may be several eV too narrow.", "r²SCAN+U+rVV10 can choose the wrong magnetic order, or give one to a crystal that really has none."], "caution": "Some of these results are doubtful; see the notes after them.", "structure": {"cell": {"a": 6.566, "b": 3.036, "c": 6.07, "beta": 99.43}, "sites": [["Cr", "2a", 0, 0, 0], ["H", "4i", 0.0574, 0, 0.5149], ["F", "4i", 0.3366, 0, 0.8499]], "relaxed_in": "r²SCAN+U+rVV10 (U = 1 eV on Cr)", "starting_structure": "a calculated one from the Alexandria database"}, "values": {"electron_mass_mₑ": 9.0, "electron_masses_by_direction_mₑ": {"along b": 3.1, "along a": "over 50", "normal to the ab plane": "over 50"}, "electron_density_of_states_mass_mₑ": 17, "effective_density_of_conduction_states_at_300_K_per_cm3": 1.8e+21, "distance_to_the_next_conduction_band_of_its_spin_eV": 0.0, "hole_mass_mₑ": 37, "hole_masses_by_direction_mₑ": {"at 9° from a": 15, "at 9° from the normal to the ab plane": "over 50", "along b": "over 50"}, "hole_density_of_states_mass_mₑ": 27, "effective_density_of_valence_states_at_300_K_per_cm3": 3.6e+21, "distance_to_the_next_valence_band_of_its_spin_eV": 0.0}, "ground_state": {"method": "r²SCAN+U+rVV10", "program": "dft", "energy_above_hull_meV_per_atom": 78, "magnetic_order": "antiferromagnetic"}, "notes_on_the_results": {"notes": ["Electrons: 3.13 mₑ along b, 66 along a and 2300 normal to the ab plane, with a harmonic mean of 8.96. Their density-of-states mass, with all bands and valleys, is 17.0 mₑ. At the edge's own wavevector, the next band of its spin lies 0.06 eV higher. Among the states within 0.1 eV of the edge, that vertical distance falls to zero.", "Holes: 15.2 mₑ at 9° from a, 110 at 9° from the normal to the ab plane and 160 along b, with a harmonic mean of 36.8. Their density-of-states mass, with all bands and valleys, is 27.4 mₑ. At the edge's own wavevector, the next band of its spin lies 0.18 eV lower. Among the states within 0.1 eV of the edge, that vertical distance falls to zero.", "The gap of these bands, 2.78 eV, is well under HSE06's, 4.73, but HSE06 can overstate the gaps of such compounds, so either may be the nearer.", "The remaining notes are on the crystal's structure and ground state.", "The lowest calculated mixture of competing phases rests on the fitted energy of Cr, with which that metal's compounds are usually off by 0.1 eV for each of its atoms, and seldom by over 0.3. Alloys and other metal-rich compounds of Cr are left out in r²SCAN+U+rVV10, and one of them might lower the mixture."], "on_the_method": {"known_error": "We have no test on magnets or on bands as narrow as its electrons' and holes', whose masses depend strongly on the functional and the U, and whose real carriers often hop as small polarons."}}, "run_times": {"this_property": ["r²SCAN+U+rVV10 single point with band energies, 5 runs (20 atoms, 192 k-points, spin-polarised): from 9 s (bands at 1 k-point) to 44 s (bands at 320 k-points) on 16 vCPUs, summing to 2.6 min.", "BoltzTraP2, band interpolation and Boltzmann transport (20 atoms, 8 bands, 312 irreducible k-points): 4 s on 4 vCPUs (Intel Xeon).", "Together these used 42 vCPU-minutes."]}}